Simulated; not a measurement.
{"formula": "Cs4TcSiS6", "space_group": "P1", "property": "magnetic ground state among collinear orders", "method": {"name": "r²SCAN+rVV10", "program": "dft", "known_error": "On insulators without a U in our tests, it told rightly whether a magnet has a net moment or is an antiferromagnet in 124 of 135, missed measured ordered moments by 0.4 μB on average, and gave an order to 9 of 22 that really have none. Its competing phases and elements may have used any of our builds. Put on one zero, their energies agreed within 0.13 meV per atom in nine of ten, but about one magnetic run in fifty ended in another state."}, "notes": ["The moments are spins alone, and a site's is that within a sphere whose radius is about 0.4 of its atom's shortest bond.", "A label such as S4 counts that element's sites, in the structure's order.", "Without a U, the gap in r²SCAN+rVV10 of a compound with moments on an open d shell can be several times too narrow."], "caution": "Some of these results are doubtful; see the notes after them.", "structure": {"cell": {"a": 7.097, "b": 7.634, "c": 9.098, "alpha": 71.04, "beta": 67, "gamma": 62.13}, "sites": [["Cs", "1a", 0, 0, 0], ["Cs", "1a", 0.1611, 0.3775, 0.2986], ["Cs", "1a", 0.3733, 0.7769, 0.4746], ["Cs", "1a", 0.773, 0.6222, 0.8316], ["Tc", "1a", 0.6932, 0.1469, 0.4655], ["Si", "1a", 0.4567, 0.2471, 0.8387], ["S", "1a", 0.2873, 0.5419, 0.8834], ["S", "1a", 0.354, 0.2012, 0.6579], ["S", "1a", 0.4666, 0.0229, 0.044], ["S", "1a", 0.6852, 0.3788, 0.2492], ["S", "1a", 0.7867, 0.1996, 0.6576], ["S", "1a", 0.8705, 0.8391, 0.4178]], "relaxed_in": "r²SCAN+rVV10", "starting_structure": "a calculated one from the Open Quantum Materials Database"}, "values": {"magnetic_order": "antiferromagnetic", "kind_of_order_is_decided_in_this_method": true, "net_moment_μB_per_formula_unit": 0.0, "site_moments_μB": {"Tc": [0.54, -0.54], "S4": [0.06, -0.06], "S6": [0.05, -0.05]}, "list_of_orders": [{"order": "the ground state's order (spins opposed in all of the Tc–Tc pairs at 7.10 Å, half at 7.63 Å and half at 9.10 Å)", "energy_meV_per_magnetic_atom": -1.2}, {"order": "spins opposed in none of the Tc–Tc pairs at 7.10 Å, all at 7.63 Å and none at 9.10 Å", "energy_meV_per_magnetic_atom": -0.5}, {"order": "spins opposed in none of the Tc–Tc pairs at 7.10 Å, all at 7.63 Å and all at 9.10 Å", "energy_meV_per_magnetic_atom": -0.4}, {"order": "spins opposed in none of the Tc–Tc pairs at 7.10 Å, none at 7.63 Å and all at 9.10 Å", "energy_meV_per_magnetic_atom": -0.3}, {"order": "parallel spins", "energy_meV_per_magnetic_atom": 0}]}, "ground_state": {"method": "r²SCAN+rVV10", "program": "dft", "energy_above_hull_meV_per_atom": 61}, "notes_on_the_results": {"notes": ["By their coarse meshes of k-points, the list's energies can be several meV off.", "The crystal's structure is within 0.1 Å of space group Cm.", "Spins are opposed in all of the Tc–Tc pairs at 7.10 Å and in all at 7.61 Å. The spins form alternating (101) layers, 5.7 Å apart. With its spins parallel, the net moment is 1.00 μB per formula unit, which counts the spin outside the spheres too. The spins lie 7.1 Å or more apart and hardly couple, so they would be paramagnetic at all but the lowest temperatures.", "This is the lowest state found from six collinear starts. The list's distances and energies, per Tc, are from rougher runs with fewer k-points, on the structure relaxed from parallel spins. With the two compared states relaxed and with the full k-points, this state lies 1.1 meV per Tc below parallel spins. The list leaves out the state without moments, which lies at +279."]}}